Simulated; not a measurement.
{"material": "amorphous B₂O₃ on GaN", "family": "amorphous insulators on GaN and silicon carbide", "design": {"channel": "GaN", "host": "B", "guest": null, "share": 0.2, "nitrogen": 0}, "what": "one periodic stack of amorphous B₂O₃ and GaN(0001), with two interfaces", "formula": "Ga120B56H18N120O93", "method": "Quenched from the melt with the learned potential PET-MAD, and partly relaxed in r²SCAN with the channel's inner planes held. The barriers use this stack's line-up, HSE06 edges for the channel, and dielectric-dependent PBE0 edges for the vibrating glass. The channel is two mirrored halves, whose backs are capped with hydrogen and face each other across a gap.", "check_against_measurements": {"summary": "Barriers for holes were compared with 18 photoemission values from three groups, mostly of simple oxides on GaN. A change of insulator within one group's values was 0.63 eV off, against 1.03 eV for predicting no change, but among the metal oxides alone it was hardly better than predicting no change. Barriers for electrons failed the same check (1.6 eV off, no better than no change), and oxynitrides, the interface's own dipole and the other properties are unchecked.", "properties": {"barrier for holes": {"bar": "missed, with an error in a change of 0.63 eV, where 0.5 was allowed and predicting no change gives 1.03", "least_change_taken_as_resolved": "0.65 eV"}}, "failed": {"barrier for electrons": "an error in a change of 1.63 eV, against a bar of 0.50 and 1.60 for predicting no change"}}, "known_limit": "Against 12 measured cases on GaN and SiC, ten of this method's conduction edges were within about 0.8 eV, as often high as low. MgO's was about 3 eV too low, and that of an oxide of Al and Ti 1.5 eV too high. So a change in the barrier for electrons between insulators was no better than predicting none.", "caveats": ["By our own rule, a cell is partly crystallised if its cations' strongest Bragg peak is over half a perfect crystal's. Glassy ones have 0.15 to 0.4 of it, and some lie between.", "The hybrid's gaps of these glasses can miss those of real films by about 2 eV either way. Silica's is 9.9 eV against a measured 8.9 (Afanas'ev and Stesmans, 2000), and MgO's barriers on GaN are 2.3 eV for holes and 0.1 for electrons, against a measured 1.2 and 2.8 (Supardan and colleagues, 2019)."], "quench_ps": 14.1, "partly_crystallised": false, "strongest_bragg_peak_of_the_cations": 0.17, "barriers_ev": {"electrons": 5.103, "holes": 2.126}, "r2scan_gap_at_one_k_point_ev": 1.784, "largest_force_left_ev_angstrom": 0.107, "structure_from_learned_potential": {"lattice_angstrom": [[9.567, 5.524, 0.0], [-9.567, 5.524, 0.0], [0.0, 0.0, 48.062]], "sites_fractional": [["Ga", 0.9975, 0.4995, 0.5831], ["Ga", 0.1732, 0.8335, 0.5814], ["Ga", 0.0011, 0.9957, 0.5813], ["Ga", 0.17, 0.3419, 0.5828], ["Ga", 0.3275, 0.6629, 0.5817], ["Ga", 0.3274, 0.1658, 0.5853], ["Ga", 0.5044, 0.512, 0.5849], ["Ga", 0.6615, 0.8337, 0.582], ["Ga", 0.5043, 0.002, 0.5832], ["Ga", 0.6694, 0.3371, 0.5813], ["Ga", 0.8399, 0.6772, 0.5832], ["Ga", 0.8443, 0.1672, 0.5861], ["N", 0.1625, 0.6618, 0.5687], ["N", 0.3401, 0.0074, 0.5706], ["N", 0.1643, 0.1708, 0.5703], ["N", 0.3395, 0.5041, 0.569], ["N", 0.4944, 0.8314, 0.5695], ["N", 0.4999, 0.3369, 0.5738], ["N", 0.6713, 0.6721, 0.5698], ["N", 0.8322, 0.9971, 0.5707], ["N", 0.6758, 0.1725, 0.572], ["N", 0.8317, 0.5045, 0.5709], ["N", 0.0083, 0.8348, 0.5683], ["N", 0.9995, 0.3342, 0.5701], ["Ga", 0.166, 0.6657, 0.5288], ["Ga", 0.3343, 0.0014, 0.5298], ["Ga", 0.1665, 0.1677, 0.5297], ["Ga", 0.3343, 0.5006, 0.5291], ["Ga", 0.4989, 0.8326, 0.5291], ["Ga", 0.499, 0.3339, 0.5304], ["Ga", 0.6672, 0.6672, 0.5295], ["Ga", 0.8332, 0.9999, 0.5297], ["Ga", 0.6687, 0.1672, 0.53], ["Ga", 0.834, 0.5015, 0.5295], ["Ga", 0.0009, 0.8331, 0.5286], ["Ga", 0.9998, 0.3331, 0.5298], ["N", 0.0, 0.5, 0.5164], ["N", 0.1667, 0.8333, 0.5164], ["N", 0.0, 0.0, 0.5164], ["N", 0.1667, 0.3333, 0.5164], ["N", 0.3333, 0.6667, 0.5164], ["N", 0.3333, 0.1667, 0.5164], ["N", 0.5, 0.5, 0.5164], ["N", 0.6667, 0.8333, 0.5164], ["N", 0.5, 0.0, 0.5164], ["N", 0.6667, 0.3333, 0.5164], ["N", 0.8333, 0.6667, 0.5164], ["N", 0.8333, 0.1667, 0.5164], ["Ga", 0.0, 0.5, 0.4757], ["Ga", 0.1667, 0.8333, 0.4757], ["Ga", 0.0, 0.0, 0.4757], ["Ga", 0.1667, 0.3333, 0.4757], ["Ga", 0.3333, 0.6667, 0.4757], ["Ga", 0.3333, 0.1667, 0.4757], ["Ga", 0.5, 0.5, 0.4757], ["Ga", 0.6667, 0.8333, 0.4757], ["Ga", 0.5, 0.0, 0.4757], ["Ga", 0.6667, 0.3333, 0.4757], ["Ga", 0.8333, 0.6667, 0.4757], ["Ga", 0.8333, 0.1667, 0.4757], ["N", 0.1667, 0.6667, 0.4624], ["N", 0.3333, 1.0, 0.4624], ["N", 0.1667, 0.1667, 0.4624], ["N", 0.3333, 0.5, 0.4624], ["N", 0.5, 0.8333, 0.4624], ["N", 0.5, 0.3333, 0.4624], ["N", 0.6667, 0.6667, 0.4624], ["N", 0.8333, 1.0, 0.4624], ["N", 0.6667, 0.1667, 0.4624], ["N", 0.8333, 0.5, 0.4624], ["N", 0.0, 0.8333, 0.4624], ["N", 1.0, 0.3333, 0.4624], ["Ga", 0.1667, 0.6667, 0.4217], ["Ga", 0.3333, 1.0, 0.4217], ["Ga", 0.1667, 0.1667, 0.4217], ["Ga", 0.3333, 0.5, 0.4217], ["Ga", 0.5, 0.8333, 0.4217], ["Ga", 0.5, 0.3333, 0.4217], ["Ga", 0.6667, 0.6667, 0.4217], ["Ga", 0.8333, 1.0, 0.4217], ["Ga", 0.6667, 0.1667, 0.4217], ["Ga", 0.8333, 0.5, 0.4217], ["Ga", 0.0, 0.8333, 0.4217], ["Ga", 1.0, 0.3333, 0.4217], ["N", 0.0, 0.5, 0.4083], ["N", 0.1667, 0.8333, 0.4083], ["N", 0.0, 0.0, 0.4083], ["N", 0.1667, 0.3333, 0.4083], ["N", 0.3333, 0.6667, 0.4083], ["N", 0.3333, 0.1667, 0.4083], ["N", 0.5, 0.5, 0.4083], ["N", 0.6667, 0.8333, 0.4083], ["N", 0.5, 0.0, 0.4083], ["N", 0.6667, 0.3333, 0.4083], ["N", 0.8333, 0.6667, 0.4083], ["N", 0.8333, 0.1667, 0.4083], ["Ga", 0.0, 0.5, 0.3676], ["Ga", 0.1667, 0.8333, 0.3676], ["Ga", 0.0, 0.0, 0.3676], ["Ga", 0.1667, 0.3333, 0.3676], ["Ga", 0.3333, 0.6667, 0.3676], ["Ga", 0.3333, 0.1667, 0.3676], ["Ga", 0.5, 0.5, 0.3676], ["Ga", 0.6667, 0.8333, 0.3676], ["Ga", 0.5, 0.0, 0.3676], ["Ga", 0.6667, 0.3333, 0.3676], ["Ga", 0.8333, 0.6667, 0.3676], ["Ga", 0.8333, 0.1667, 0.3676], ["N", 0.1667, 0.6667, 0.3543], ["N", 0.3333, 1.0, 0.3543], ["N", 0.1667, 0.1667, 0.3543], ["N", 0.3333, 0.5, 0.3543], ["N", 0.5, 0.8333, 0.3543], ["N", 0.5, 0.3333, 0.3543], ["N", 0.6667, 0.6667, 0.3543], ["N", 0.8333, 1.0, 0.3543], ["N", 0.6667, 0.1667, 0.3543], ["N", 0.8333, 0.5, 0.3543], ["N", 0.0, 0.8333, 0.3543], ["N", 1.0, 0.3333, 0.3543], ["H", 0.3333, 1.0, 0.3331], ["H", 0.1667, 0.1667, 0.3331], ["H", 0.3333, 0.5, 0.3331], ["H", 0.5, 0.8333, 0.3331], ["H", 0.6667, 0.6667, 0.3331], ["H", 0.6667, 0.1667, 0.3331], ["H", 0.8333, 0.5, 0.3331], ["H", 0.0, 0.8333, 0.3331], ["H", 1.0, 0.3333, 0.3331], ["Ga", 0.004, 0.4939, 0.999], ["Ga", 0.1818, 0.8307, 0.9982], ["Ga", 0.0029, 0.002, 0.0005], ["Ga", 0.1656, 0.3349, 0.002], ["Ga", 0.3392, 0.67, 0.9994], ["Ga", 0.335, 0.1709, 0.9997], ["Ga", 0.4975, 0.5049, 0.9983], ["Ga", 0.6675, 0.8307, 0.9997], ["Ga", 0.4978, 0.9961, 0.0049], ["Ga", 0.6669, 0.3355, 0.0007], ["Ga", 0.8379, 0.6654, 0.9989], ["Ga", 0.8329, 0.1637, 0.0011], ["N", 0.1676, 0.6618, 0.0133], ["N", 0.3344, 0.0035, 0.0134], ["N", 0.1672, 0.1665, 0.0134], ["N", 0.3327, 0.4982, 0.0148], ["N", 0.5051, 0.835, 0.0144], ["N", 0.4997, 0.3366, 0.0131], ["N", 0.6695, 0.6649, 0.0121], ["N", 0.8357, 0.9967, 0.0146], ["N", 0.6652, 0.1663, 0.013], ["N", 0.839, 0.4999, 0.0127], ["N", 0.0101, 0.8347, 0.0103], ["N", 0.9954, 0.328, 0.0146], ["Ga", 0.1667, 0.6655, 0.0537], ["Ga", 0.3322, 0.0005, 0.0544], ["Ga", 0.1666, 0.1668, 0.054], ["Ga", 0.3339, 0.4998, 0.0544], ["Ga", 0.5007, 0.8322, 0.0547], ["Ga", 0.4996, 0.3343, 0.0536], ["Ga", 0.6665, 0.6658, 0.0532], ["Ga", 0.8336, 0.9994, 0.0543], ["Ga", 0.6676, 0.1677, 0.0544], ["Ga", 0.835, 0.5004, 0.0535], ["Ga", 0.0015, 0.8334, 0.053], ["Ga", 0.9995, 0.3331, 0.0545], ["N", 0.0, 0.5, 0.0674], ["N", 0.1667, 0.8333, 0.0674], ["N", 0.0, 0.0, 0.0674], ["N", 0.1667, 0.3333, 0.0674], ["N", 0.3333, 0.6667, 0.0674], ["N", 0.3333, 0.1667, 0.0674], ["N", 0.5, 0.5, 0.0674], ["N", 0.6667, 0.8333, 0.0674], ["N", 0.5, 0.0, 0.0674], ["N", 0.6667, 0.3333, 0.0674], ["N", 0.8333, 0.6667, 0.0674], ["N", 0.8333, 0.1667, 0.0674], ["Ga", 0.0, 0.5, 0.1081], ["Ga", 0.1667, 0.8333, 0.1081], ["Ga", 0.0, 0.0, 0.1081], ["Ga", 0.1667, 0.3333, 0.1081], ["Ga", 0.3333, 0.6667, 0.1081], ["Ga", 0.3333, 0.1667, 0.1081], ["Ga", 0.5, 0.5, 0.1081], ["Ga", 0.6667, 0.8333, 0.1081], ["Ga", 0.5, 0.0, 0.1081], ["Ga", 0.6667, 0.3333, 0.1081], ["Ga", 0.8333, 0.6667, 0.1081], ["Ga", 0.8333, 0.1667, 0.1081], ["N", 0.1667, 0.6667, 0.1214], ["N", 0.3333, 1.0, 0.1214], ["N", 0.1667, 0.1667, 0.1214], ["N", 0.3333, 0.5, 0.1214], ["N", 0.5, 0.8333, 0.1214], ["N", 0.5, 0.3333, 0.1214], ["N", 0.6667, 0.6667, 0.1214], ["N", 0.8333, 1.0, 0.1214], ["N", 0.6667, 0.1667, 0.1214], ["N", 0.8333, 0.5, 0.1214], ["N", 0.0, 0.8333, 0.1214], ["N", 1.0, 0.3333, 0.1214], ["Ga", 0.1667, 0.6667, 0.1621], ["Ga", 0.3333, 1.0, 0.1621], ["Ga", 0.1667, 0.1667, 0.1621], ["Ga", 0.3333, 0.5, 0.1621], ["Ga", 0.5, 0.8333, 0.1621], ["Ga", 0.5, 0.3333, 0.1621], ["Ga", 0.6667, 0.6667, 0.1621], ["Ga", 0.8333, 1.0, 0.1621], ["Ga", 0.6667, 0.1667, 0.1621], ["Ga", 0.8333, 0.5, 0.1621], ["Ga", 0.0, 0.8333, 0.1621], ["Ga", 1.0, 0.3333, 0.1621], ["N", 0.0, 0.5, 0.1754], ["N", 0.1667, 0.8333, 0.1754], ["N", 0.0, 0.0, 0.1754], ["N", 0.1667, 0.3333, 0.1754], ["N", 0.3333, 0.6667, 0.1754], ["N", 0.3333, 0.1667, 0.1754], ["N", 0.5, 0.5, 0.1754], ["N", 0.6667, 0.8333, 0.1754], ["N", 0.5, 0.0, 0.1754], ["N", 0.6667, 0.3333, 0.1754], ["N", 0.8333, 0.6667, 0.1754], ["N", 0.8333, 0.1667, 0.1754], ["Ga", 0.0, 0.5, 0.2162], ["Ga", 0.1667, 0.8333, 0.2162], ["Ga", 0.0, 0.0, 0.2162], ["Ga", 0.1667, 0.3333, 0.2162], ["Ga", 0.3333, 0.6667, 0.2162], ["Ga", 0.3333, 0.1667, 0.2162], ["Ga", 0.5, 0.5, 0.2162], ["Ga", 0.6667, 0.8333, 0.2162], ["Ga", 0.5, 0.0, 0.2162], ["Ga", 0.6667, 0.3333, 0.2162], ["Ga", 0.8333, 0.6667, 0.2162], ["Ga", 0.8333, 0.1667, 0.2162], ["N", 0.1667, 0.6667, 0.2295], ["N", 0.3333, 1.0, 0.2295], ["N", 0.1667, 0.1667, 0.2295], ["N", 0.3333, 0.5, 0.2295], ["N", 0.5, 0.8333, 0.2295], ["N", 0.5, 0.3333, 0.2295], ["N", 0.6667, 0.6667, 0.2295], ["N", 0.8333, 1.0, 0.2295], ["N", 0.6667, 0.1667, 0.2295], ["N", 0.8333, 0.5, 0.2295], ["N", 0.0, 0.8333, 0.2295], ["N", 1.0, 0.3333, 0.2295], ["H", 0.3333, 1.0, 0.2507], ["H", 0.1667, 0.1667, 0.2507], ["H", 0.3333, 0.5, 0.2507], ["H", 0.5, 0.8333, 0.2507], ["H", 0.6667, 0.6667, 0.2507], ["H", 0.6667, 0.1667, 0.2507], ["H", 0.8333, 0.5, 0.2507], ["H", 0.0, 0.8333, 0.2507], ["H", 1.0, 0.3333, 0.2507], ["B", 0.0135, 0.0625, 0.9339], ["O", 0.7063, 0.8722, 0.9624], ["O", 0.5331, 0.8919, 0.6625], ["B", 0.9925, 0.9258, 0.8423], ["B", 0.0195, 0.3528, 0.8974], ["O", 0.2783, 0.1531, 0.6219], ["B", 0.5137, 0.4223, 0.7674], ["B", 0.5129, 0.0787, 0.8081], ["O", 0.0281, 0.9561, 0.7606], ["B", 0.6566, 0.6368, 0.6807], ["O", 0.2885, 0.7891, 0.6608], ["B", 0.4372, 0.4465, 0.9359], ["O", 0.3338, 0.828, 0.8372], ["O", 0.5016, 0.4076, 0.8334], ["B", 0.0632, 0.791, 0.8735], ["B", 0.5704, 0.913, 0.6354], ["O", 0.8093, 0.291, 0.7995], ["O", 0.2343, 0.603, 0.8189], ["B", 0.667, 0.3501, 0.6618], ["O", 0.1095, 0.8786, 0.8958], ["O", 0.211, 0.8245, 0.6178], ["O", 0.6667, 0.8902, 0.861], ["O", 0.4425, 0.5633, 0.9256], ["B", 0.4298, 0.6549, 0.9431], ["O", 0.1787, 0.9284, 0.6955], ["B", 0.4337, 0.9495, 0.8495], ["O", 0.3927, 0.745, 0.9317], ["O", 0.6663, 0.7942, 0.8177], ["B", 0.6263, 0.4187, 0.9487], ["B", 0.1391, 0.1792, 0.8415], ["B", 0.7439, 0.5357, 0.9034], ["O", 0.1451, 0.1097, 0.9266], ["O", 0.2024, 0.407, 0.6182], ["O", 0.4033, 0.2895, 0.7676], ["B", 0.7835, 0.5038, 0.8536], ["B", 0.1229, 0.075, 0.7737], ["O", 0.1055, 0.7792, 0.7677], ["O", 0.8105, 0.5008, 0.7196], ["B", 0.8463, 0.1015, 0.9012], ["O", 0.9724, 0.7292, 0.7054], ["O", 0.5306, 0.5058, 0.745], ["B", 0.2298, 0.4858, 0.809], ["B", 0.219, 0.5117, 0.634], ["B", 0.3746, 0.1719, 0.7821], ["B", 0.6143, 0.4645, 0.8161], ["B", 0.9334, 0.0361, 0.6918], ["O", 0.4955, 0.9514, 0.8741], ["O", 0.0544, 0.7891, 0.9425], ["O", 0.9474, 0.1199, 0.714], ["O", 0.236, 0.0776, 0.7868], ["O", 0.6081, 0.4796, 0.7882], ["O", 0.99, 0.4916, 0.6208], ["O", 0.7563, 0.3819, 0.6387], ["B", 0.4489, 0.2838, 0.6813], ["O", 0.7039, 0.0309, 0.8998], ["O", 0.4718, 0.3548, 0.7059], ["O", 0.5489, 0.0002, 0.6195], ["B", 0.3045, 0.0242, 0.6877], ["B", 0.0964, 0.2606, 0.7952], ["O", 0.8152, 0.1247, 0.9635], ["B", 0.9, 0.4266, 0.6419], ["B", 0.4135, 0.8952, 0.6709], ["B", 0.0162, 0.5421, 0.8702], ["O", 0.668, 0.3438, 0.9628], ["O", 0.0683, 0.3613, 0.9233], ["B", 0.5986, 0.6971, 0.6347], ["O", 0.4544, 0.7013, 0.8421], ["B", 0.8821, 0.412, 0.7918], ["O", 0.091, 0.6835, 0.8731], ["O", 0.9012, 0.2868, 0.7339], ["O", 0.5385, 0.3372, 0.6583], ["O", 0.0768, 0.3562, 0.6993], ["B", 0.9794, 0.6578, 0.7728], ["B", 0.5941, 0.7949, 0.8403], ["B", 0.8139, 0.0026, 0.9604], ["O", 0.9637, 0.5339, 0.7811], ["O", 0.743, 0.5027, 0.8268], ["O", 0.5274, 0.5774, 0.6207], ["O", 0.5259, 0.457, 0.9591], ["O", 0.6973, 0.3145, 0.6868], ["O", 0.8247, 0.6446, 0.9609], ["B", 0.1465, 0.101, 0.6306], ["O", 0.1623, 0.348, 0.9645], ["B", 0.2563, 0.7579, 0.6339], ["B", 0.3685, 0.3827, 0.8322], ["O", 0.44, 0.6414, 0.971], ["B", 0.0322, 0.8572, 0.6885], ["B", 0.6191, 0.9558, 0.8786], ["O", 0.1921, 0.5044, 0.6615], ["B", 0.7939, 0.9084, 0.8105], ["O", 0.9588, 0.017, 0.961], ["O", 0.8909, 0.1511, 0.6218], ["O", 0.0373, 0.9665, 0.6192], ["B", 0.9675, 0.8296, 0.6342], ["B", 0.0714, 0.4212, 0.676], ["B", 0.0873, 0.3976, 0.9508], ["O", 0.5894, 0.0148, 0.8019], ["O", 0.311, 0.1502, 0.9621], ["O", 0.0926, 0.1668, 0.645], ["O", 0.0677, 0.2041, 0.8214], ["O", 0.4804, 0.1486, 0.789], ["O", 0.4178, 0.9987, 0.6862], ["O", 0.556, 0.5971, 0.7004], ["O", 0.0387, 0.4795, 0.9619], ["O", 0.644, 0.4411, 0.9205], ["O", 0.3158, 0.8229, 0.9712], ["B", 0.2711, 0.1945, 0.9398], ["B", 0.149, 0.8467, 0.9205], ["O", 0.9082, 0.0414, 0.9162], ["O", 0.0808, 0.0521, 0.8544], ["B", 0.7013, 0.0453, 0.7847], ["O", 0.918, 0.2256, 0.8874], ["O", 0.1029, 0.1876, 0.7732], ["O", 0.8892, 0.4754, 0.8576], ["O", 0.8624, 0.7244, 0.6196], ["B", 0.0108, 0.8282, 0.7639], ["O", 0.884, 0.7031, 0.7683], ["O", 0.2851, 0.6527, 0.6216], ["O", 0.6818, 0.2644, 0.7344], ["O", 0.9936, 0.809, 0.8516], ["O", 0.2727, 0.2765, 0.8486], ["O", 0.7971, 0.0067, 0.7929], ["O", 0.0744, 0.4682, 0.8806], ["O", 0.8689, 0.6429, 0.9128], ["O", 0.9449, 0.4016, 0.6665], ["O", 0.3347, 0.1562, 0.6801], ["O", 0.9145, 0.916, 0.8195], ["B", 0.8503, 0.6145, 0.7023], ["O", 0.2805, 0.8713, 0.924], ["O", 0.9603, 0.9332, 0.6947], ["O", 0.1224, 0.3959, 0.7921], ["O", 0.7099, 0.093, 0.7583], ["O", 0.0166, 0.8232, 0.6584], ["O", 0.4702, 0.0701, 0.8353], ["B", 0.5179, 0.4836, 0.7173], ["B", 0.7639, 0.2118, 0.7433], ["B", 0.9488, 0.125, 0.6444], ["B", 0.9735, 0.2527, 0.7158], ["B", 0.9137, 0.6908, 0.9395], ["O", 0.3499, 0.319, 0.9258], ["O", 0.6553, 0.7196, 0.6598], ["O", 0.6193, 0.8269, 0.6218], ["O", 0.7174, 0.5244, 0.8755], ["B", 0.3414, 0.7099, 0.8334], ["O", 0.8753, 0.0598, 0.6674], ["B", 0.3294, 0.8129, 0.9429], ["O", 0.7582, 0.6019, 0.6811], ["O", 0.3349, 0.4559, 0.8141], ["B", 0.7307, 0.3629, 0.7135]]}, "structure_after_r2scan": {"lattice_angstrom": [[9.567, 5.524, 0.0], [-9.567, 5.524, 0.0], [0.0, 0.0, 48.062]], "sites_fractional": [["Ga", 0.9963, 0.4968, 0.584], ["Ga", 0.1712, 0.8304, 0.5827], ["Ga", 0.9999, 0.9928, 0.5818], ["Ga", 0.1693, 0.3402, 0.5831], ["Ga", 0.3267, 0.6608, 0.5819], ["Ga", 0.326, 0.1633, 0.5862], ["Ga", 0.5031, 0.5099, 0.585], ["Ga", 0.6612, 0.8309, 0.5827], ["Ga", 0.5036, 0.9992, 0.5836], ["Ga", 0.6682, 0.3342, 0.5816], ["Ga", 0.8371, 0.6747, 0.5831], ["Ga", 0.8431, 0.1644, 0.5864], ["N", 0.1613, 0.6598, 0.569], ["N", 0.3385, 0.0043, 0.5712], ["N", 0.1633, 0.1683, 0.5706], ["N", 0.3383, 0.5023, 0.569], ["N", 0.4946, 0.8292, 0.5696], ["N", 0.4983, 0.3343, 0.5738], ["N", 0.669, 0.6698, 0.5695], ["N", 0.8316, 0.9945, 0.5708], ["N", 0.6745, 0.1698, 0.5721], ["N", 0.8307, 0.5025, 0.5711], ["N", 0.0076, 0.8326, 0.5686], ["N", 0.9983, 0.332, 0.5703], ["Ga", 0.1657, 0.6656, 0.5292], ["Ga", 0.334, 0.0009, 0.5303], ["Ga", 0.1663, 0.1675, 0.53], ["Ga", 0.3342, 0.5005, 0.5292], ["Ga", 0.4989, 0.8323, 0.5294], ["Ga", 0.4986, 0.3336, 0.5307], ["Ga", 0.6668, 0.6671, 0.5296], ["Ga", 0.8331, 0.9995, 0.5299], ["Ga", 0.6685, 0.1667, 0.5302], ["Ga", 0.834, 0.5013, 0.5298], ["Ga", 0.0012, 0.833, 0.5289], ["Ga", 0.9997, 0.333, 0.5301], ["N", 0.0, 0.5, 0.5164], ["N", 0.1667, 0.8333, 0.5164], ["N", 0.0, 0.0, 0.5164], ["N", 0.1667, 0.3333, 0.5164], ["N", 0.3333, 0.6667, 0.5164], ["N", 0.3333, 0.1667, 0.5164], ["N", 0.5, 0.5, 0.5164], ["N", 0.6667, 0.8333, 0.5164], ["N", 0.5, 0.0, 0.5164], ["N", 0.6667, 0.3333, 0.5164], ["N", 0.8333, 0.6667, 0.5164], ["N", 0.8333, 0.1667, 0.5164], ["Ga", 0.0, 0.5, 0.4757], ["Ga", 0.1667, 0.8333, 0.4757], ["Ga", 0.0, 0.0, 0.4757], ["Ga", 0.1667, 0.3333, 0.4757], ["Ga", 0.3333, 0.6667, 0.4757], ["Ga", 0.3333, 0.1667, 0.4757], ["Ga", 0.5, 0.5, 0.4757], ["Ga", 0.6667, 0.8333, 0.4757], ["Ga", 0.5, 0.0, 0.4757], ["Ga", 0.6667, 0.3333, 0.4757], ["Ga", 0.8333, 0.6667, 0.4757], ["Ga", 0.8333, 0.1667, 0.4757], ["N", 0.1667, 0.6667, 0.4624], ["N", 0.3333, 1.0, 0.4624], ["N", 0.1667, 0.1667, 0.4624], ["N", 0.3333, 0.5, 0.4624], ["N", 0.5, 0.8333, 0.4624], ["N", 0.5, 0.3333, 0.4624], ["N", 0.6667, 0.6667, 0.4624], ["N", 0.8333, 1.0, 0.4624], ["N", 0.6667, 0.1667, 0.4624], ["N", 0.8333, 0.5, 0.4624], ["N", 0.0, 0.8333, 0.4624], ["N", 1.0, 0.3333, 0.4624], ["Ga", 0.1667, 0.6667, 0.4217], ["Ga", 0.3333, 1.0, 0.4217], ["Ga", 0.1667, 0.1667, 0.4217], ["Ga", 0.3333, 0.5, 0.4217], ["Ga", 0.5, 0.8333, 0.4217], ["Ga", 0.5, 0.3333, 0.4217], ["Ga", 0.6667, 0.6667, 0.4217], ["Ga", 0.8333, 1.0, 0.4217], ["Ga", 0.6667, 0.1667, 0.4217], ["Ga", 0.8333, 0.5, 0.4217], ["Ga", 0.0, 0.8333, 0.4217], ["Ga", 1.0, 0.3333, 0.4217], ["N", 0.0, 0.5, 0.4083], ["N", 0.1667, 0.8333, 0.4083], ["N", 0.0, 0.0, 0.4083], ["N", 0.1667, 0.3333, 0.4083], ["N", 0.3333, 0.6667, 0.4083], ["N", 0.3333, 0.1667, 0.4083], ["N", 0.5, 0.5, 0.4083], ["N", 0.6667, 0.8333, 0.4083], ["N", 0.5, 0.0, 0.4083], ["N", 0.6667, 0.3333, 0.4083], ["N", 0.8333, 0.6667, 0.4083], ["N", 0.8333, 0.1667, 0.4083], ["Ga", 0.0, 0.5, 0.3676], ["Ga", 0.1667, 0.8333, 0.3676], ["Ga", 0.0, 0.0, 0.3676], ["Ga", 0.1667, 0.3333, 0.3676], ["Ga", 0.3333, 0.6667, 0.3676], ["Ga", 0.3333, 0.1667, 0.3676], ["Ga", 0.5, 0.5, 0.3676], ["Ga", 0.6667, 0.8333, 0.3676], ["Ga", 0.5, 0.0, 0.3676], ["Ga", 0.6667, 0.3333, 0.3676], ["Ga", 0.8333, 0.6667, 0.3676], ["Ga", 0.8333, 0.1667, 0.3676], ["N", 0.1667, 0.6667, 0.3543], ["N", 0.3333, 1.0, 0.3543], ["N", 0.1667, 0.1667, 0.3543], ["N", 0.3333, 0.5, 0.3543], ["N", 0.5, 0.8333, 0.3543], ["N", 0.5, 0.3333, 0.3543], ["N", 0.6667, 0.6667, 0.3543], ["N", 0.8333, 1.0, 0.3543], ["N", 0.6667, 0.1667, 0.3543], ["N", 0.8333, 0.5, 0.3543], ["N", 0.0, 0.8333, 0.3543], ["N", 1.0, 0.3333, 0.3543], ["H", 0.3333, 1.0, 0.3331], ["H", 0.1667, 0.1667, 0.3331], ["H", 0.3333, 0.5, 0.3331], ["H", 0.5, 0.8333, 0.3331], ["H", 0.6667, 0.6667, 0.3331], ["H", 0.6667, 0.1667, 0.3331], ["H", 0.8333, 0.5, 0.3331], ["H", 0.0, 0.8333, 0.3331], ["H", 1.0, 0.3333, 0.3331], ["Ga", 0.9996, 0.496, 1.0], ["Ga", 0.1711, 0.8359, 0.0017], ["Ga", 0.0016, 0.0024, 0.0016], ["Ga", 0.1605, 0.3347, 0.0006], ["Ga", 0.3411, 0.6686, 1.0], ["Ga", 0.3301, 0.1723, 0.9988], ["Ga", 0.4984, 0.5004, 0.9993], ["Ga", 0.6695, 0.8371, 0.9992], ["Ga", 0.4932, 0.994, 0.9999], ["Ga", 0.6652, 0.3345, 0.0005], ["Ga", 0.8361, 0.6662, 0.9995], ["Ga", 0.8294, 0.1633, 0.0013], ["N", 0.1712, 0.6687, 0.012], ["N", 0.3313, 0.0059, 0.0132], ["N", 0.1657, 0.1703, 0.0137], ["N", 0.3324, 0.4971, 0.0138], ["N", 0.5042, 0.8352, 0.0141], ["N", 0.4981, 0.3347, 0.0134], ["N", 0.6676, 0.6675, 0.0117], ["N", 0.8345, 0.9991, 0.0147], ["N", 0.6601, 0.1638, 0.0125], ["N", 0.8355, 0.5002, 0.0135], ["N", 0.0029, 0.8334, 0.0129], ["N", 0.9931, 0.3295, 0.0149], ["Ga", 0.1676, 0.6666, 0.0537], ["Ga", 0.3335, 0.0018, 0.054], ["Ga", 0.167, 0.1678, 0.0539], ["Ga", 0.3334, 0.4991, 0.0539], ["Ga", 0.5012, 0.8337, 0.0541], ["Ga", 0.4993, 0.3335, 0.0537], ["Ga", 0.6664, 0.6669, 0.0531], ["Ga", 0.8332, 0.9997, 0.0544], ["Ga", 0.6656, 0.1662, 0.0536], ["Ga", 0.8338, 0.4999, 0.0538], ["Ga", 0.0, 0.8331, 0.054], ["Ga", 0.9992, 0.3325, 0.0545], ["N", 0.0, 0.5, 0.0674], ["N", 0.1667, 0.8333, 0.0674], ["N", 0.0, 0.0, 0.0674], ["N", 0.1667, 0.3333, 0.0674], ["N", 0.3333, 0.6667, 0.0674], ["N", 0.3333, 0.1667, 0.0674], ["N", 0.5, 0.5, 0.0674], ["N", 0.6667, 0.8333, 0.0674], ["N", 0.5, 0.0, 0.0674], ["N", 0.6667, 0.3333, 0.0674], ["N", 0.8333, 0.6667, 0.0674], ["N", 0.8333, 0.1667, 0.0674], ["Ga", 0.0, 0.5, 0.1081], ["Ga", 0.1667, 0.8333, 0.1081], ["Ga", 0.0, 0.0, 0.1081], ["Ga", 0.1667, 0.3333, 0.1081], ["Ga", 0.3333, 0.6667, 0.1081], ["Ga", 0.3333, 0.1667, 0.1081], ["Ga", 0.5, 0.5, 0.1081], ["Ga", 0.6667, 0.8333, 0.1081], ["Ga", 0.5, 0.0, 0.1081], ["Ga", 0.6667, 0.3333, 0.1081], ["Ga", 0.8333, 0.6667, 0.1081], ["Ga", 0.8333, 0.1667, 0.1081], ["N", 0.1667, 0.6667, 0.1214], ["N", 0.3333, 1.0, 0.1214], ["N", 0.1667, 0.1667, 0.1214], ["N", 0.3333, 0.5, 0.1214], ["N", 0.5, 0.8333, 0.1214], ["N", 0.5, 0.3333, 0.1214], ["N", 0.6667, 0.6667, 0.1214], ["N", 0.8333, 1.0, 0.1214], ["N", 0.6667, 0.1667, 0.1214], ["N", 0.8333, 0.5, 0.1214], ["N", 0.0, 0.8333, 0.1214], ["N", 1.0, 0.3333, 0.1214], ["Ga", 0.1667, 0.6667, 0.1621], ["Ga", 0.3333, 1.0, 0.1621], ["Ga", 0.1667, 0.1667, 0.1621], ["Ga", 0.3333, 0.5, 0.1621], ["Ga", 0.5, 0.8333, 0.1621], ["Ga", 0.5, 0.3333, 0.1621], ["Ga", 0.6667, 0.6667, 0.1621], ["Ga", 0.8333, 1.0, 0.1621], ["Ga", 0.6667, 0.1667, 0.1621], ["Ga", 0.8333, 0.5, 0.1621], ["Ga", 0.0, 0.8333, 0.1621], ["Ga", 1.0, 0.3333, 0.1621], ["N", 0.0, 0.5, 0.1754], ["N", 0.1667, 0.8333, 0.1754], ["N", 0.0, 0.0, 0.1754], ["N", 0.1667, 0.3333, 0.1754], ["N", 0.3333, 0.6667, 0.1754], ["N", 0.3333, 0.1667, 0.1754], ["N", 0.5, 0.5, 0.1754], ["N", 0.6667, 0.8333, 0.1754], ["N", 0.5, 0.0, 0.1754], ["N", 0.6667, 0.3333, 0.1754], ["N", 0.8333, 0.6667, 0.1754], ["N", 0.8333, 0.1667, 0.1754], ["Ga", 0.0, 0.5, 0.2162], ["Ga", 0.1667, 0.8333, 0.2162], ["Ga", 0.0, 0.0, 0.2162], ["Ga", 0.1667, 0.3333, 0.2162], ["Ga", 0.3333, 0.6667, 0.2162], ["Ga", 0.3333, 0.1667, 0.2162], ["Ga", 0.5, 0.5, 0.2162], ["Ga", 0.6667, 0.8333, 0.2162], ["Ga", 0.5, 0.0, 0.2162], ["Ga", 0.6667, 0.3333, 0.2162], ["Ga", 0.8333, 0.6667, 0.2162], ["Ga", 0.8333, 0.1667, 0.2162], ["N", 0.1667, 0.6667, 0.2295], ["N", 0.3333, 1.0, 0.2295], ["N", 0.1667, 0.1667, 0.2295], ["N", 0.3333, 0.5, 0.2295], ["N", 0.5, 0.8333, 0.2295], ["N", 0.5, 0.3333, 0.2295], ["N", 0.6667, 0.6667, 0.2295], ["N", 0.8333, 1.0, 0.2295], ["N", 0.6667, 0.1667, 0.2295], ["N", 0.8333, 0.5, 0.2295], ["N", 0.0, 0.8333, 0.2295], ["N", 1.0, 0.3333, 0.2295], ["H", 0.3333, 1.0, 0.2507], ["H", 0.1667, 0.1667, 0.2507], ["H", 0.3333, 0.5, 0.2507], ["H", 0.5, 0.8333, 0.2507], ["H", 0.6667, 0.6667, 0.2507], ["H", 0.6667, 0.1667, 0.2507], ["H", 0.8333, 0.5, 0.2507], ["H", 0.0, 0.8333, 0.2507], ["H", 1.0, 0.3333, 0.2507], ["B", 0.0237, 0.0626, 0.9401], ["O", 0.7052, 0.8764, 0.9614], ["O", 0.5442, 0.8981, 0.6633], ["B", 0.0086, 0.9067, 0.8432], ["B", 0.0453, 0.3587, 0.8963], ["O", 0.2754, 0.1495, 0.6227], ["B", 0.5441, 0.4486, 0.7686], ["B", 0.5378, 0.0912, 0.8076], ["O", 0.0539, 0.976, 0.7609], ["B", 0.6386, 0.6233, 0.682], ["O", 0.3003, 0.7883, 0.6604], ["B", 0.4494, 0.4792, 0.9355], ["O", 0.3495, 0.8415, 0.8419], ["O", 0.5281, 0.4005, 0.8327], ["B", 0.0738, 0.7752, 0.8758], ["B", 0.574, 0.9118, 0.6359], ["O", 0.8443, 0.331, 0.7961], ["O", 0.2544, 0.6102, 0.8267], ["B", 0.6695, 0.3336, 0.6656], ["O", 0.1043, 0.8604, 0.8983], ["O", 0.1999, 0.8157, 0.6193], ["O", 0.6903, 0.9185, 0.8651], ["O", 0.4779, 0.6039, 0.9245], ["B", 0.4441, 0.6873, 0.9402], ["O", 0.1738, 0.9022, 0.6905], ["B", 0.4518, 0.9717, 0.8502], ["O", 0.4452, 0.8001, 0.9285], ["O", 0.6805, 0.7978, 0.8242], ["B", 0.6238, 0.4294, 0.949], ["B", 0.1696, 0.1597, 0.8419], ["B", 0.7576, 0.5322, 0.9047], ["O", 0.1416, 0.1428, 0.926], ["O", 0.2009, 0.4041, 0.6183], ["O", 0.4402, 0.3133, 0.7702], ["B", 0.8073, 0.519, 0.8539], ["B", 0.1565, 0.0946, 0.773], ["O", 0.1468, 0.8094, 0.7615], ["O", 0.8177, 0.5062, 0.7227], ["B", 0.8637, 0.1114, 0.9062], ["O", 0.9585, 0.7395, 0.7081], ["O", 0.5547, 0.5218, 0.7448], ["B", 0.2544, 0.4916, 0.8184], ["B", 0.2213, 0.5102, 0.6342], ["B", 0.4093, 0.1881, 0.7812], ["B", 0.6411, 0.486, 0.8168], ["B", 0.9374, 0.0418, 0.6922], ["O", 0.5268, 0.9965, 0.8744], ["O", 0.0746, 0.773, 0.945], ["O", 0.9329, 0.1243, 0.713], ["O", 0.2701, 0.0916, 0.7843], ["O", 0.6327, 0.5184, 0.7897], ["O", 0.9818, 0.4832, 0.6214], ["O", 0.7529, 0.3655, 0.6414], ["B", 0.447, 0.2676, 0.6861], ["O", 0.7263, 0.0664, 0.9025], ["O", 0.4792, 0.3442, 0.7101], ["O", 0.5439, 0.9927, 0.6198], ["B", 0.2991, 0.0121, 0.6877], ["B", 0.1318, 0.2681, 0.7986], ["O", 0.8107, 0.1293, 0.9637], ["B", 0.8964, 0.4093, 0.6427], ["B", 0.4214, 0.897, 0.671], ["B", 0.0351, 0.5356, 0.8686], ["O", 0.662, 0.3514, 0.963], ["O", 0.0757, 0.4141, 0.9219], ["B", 0.5971, 0.6918, 0.6352], ["O", 0.4749, 0.7229, 0.85], ["B", 0.933, 0.4472, 0.7884], ["O", 0.1098, 0.6723, 0.8767], ["O", 0.927, 0.3024, 0.7381], ["O", 0.5356, 0.308, 0.6631], ["O", 0.0876, 0.3618, 0.7007], ["B", 0.0311, 0.6864, 0.7703], ["B", 0.6137, 0.8128, 0.8462], ["B", 0.7884, 0.0076, 0.9534], ["O", 0.0288, 0.5686, 0.7791], ["O", 0.771, 0.5354, 0.8277], ["O", 0.5242, 0.5727, 0.6208], ["O", 0.5301, 0.4763, 0.9595], ["O", 0.716, 0.3178, 0.6904], ["O", 0.8383, 0.6497, 0.9619], ["B", 0.1429, 0.0993, 0.6309], ["O", 0.134, 0.3403, 0.9634], ["B", 0.2568, 0.7553, 0.6342], ["B", 0.395, 0.3735, 0.836], ["O", 0.3995, 0.641, 0.9665], ["B", 0.0272, 0.8591, 0.6891], ["B", 0.6432, 0.9912, 0.8804], ["O", 0.1962, 0.5052, 0.6617], ["B", 0.8076, 0.9004, 0.8138], ["O", 0.0042, 0.996, 0.9639], ["O", 0.8767, 0.1409, 0.6225], ["O", 0.0349, 0.9632, 0.6197], ["B", 0.9508, 0.8274, 0.6347], ["B", 0.0777, 0.4142, 0.6761], ["B", 0.0757, 0.4097, 0.9504], ["O", 0.6224, 0.0326, 0.8055], ["O", 0.3149, 0.1871, 0.9614], ["O", 0.0865, 0.1664, 0.6439], ["O", 0.1, 0.191, 0.8225], ["O", 0.5123, 0.1579, 0.7868], ["O", 0.4197, 0.998, 0.6862], ["O", 0.5258, 0.5718, 0.6988], ["O", 0.022, 0.4831, 0.9631], ["O", 0.6429, 0.456, 0.921], ["O", 0.4033, 0.9167, 0.9669], ["B", 0.2698, 0.2278, 0.9392], ["B", 0.1608, 0.8415, 0.9221], ["O", 0.8892, 0.0387, 0.9283], ["O", 0.1074, 0.0311, 0.8543], ["B", 0.7252, 0.0459, 0.7873], ["O", 0.9676, 0.2153, 0.8921], ["O", 0.141, 0.2104, 0.7743], ["O", 0.9079, 0.4822, 0.8565], ["O", 0.8458, 0.7279, 0.6189], ["B", 0.0444, 0.8501, 0.7624], ["O", 0.9272, 0.7224, 0.7702], ["O", 0.2835, 0.6495, 0.6213], ["O", 0.7028, 0.2696, 0.7381], ["O", 0.004, 0.7875, 0.8533], ["O", 0.3046, 0.2509, 0.8491], ["O", 0.812, 0.9956, 0.7953], ["O", 0.0844, 0.4451, 0.8737], ["O", 0.888, 0.6162, 0.9157], ["O", 0.9473, 0.3771, 0.6656], ["O", 0.3233, 0.1462, 0.6858], ["O", 0.9259, 0.9003, 0.8217], ["B", 0.8425, 0.6171, 0.7055], ["O", 0.2993, 0.8937, 0.9232], ["O", 0.9954, 0.9651, 0.6973], ["O", 0.1555, 0.4029, 0.7999], ["O", 0.7412, 0.1018, 0.7616], ["O", 0.9797, 0.8132, 0.6601], ["O", 0.4781, 0.0805, 0.8332], ["B", 0.517, 0.4761, 0.7184], ["B", 0.7889, 0.223, 0.7475], ["B", 0.941, 0.1167, 0.6443], ["B", 0.9816, 0.2612, 0.7173], ["B", 0.9313, 0.6772, 0.9415], ["O", 0.3469, 0.3561, 0.926], ["O", 0.6469, 0.7096, 0.6607], ["O", 0.6211, 0.8237, 0.6224], ["O", 0.7377, 0.5268, 0.8768], ["B", 0.3597, 0.7235, 0.8401], ["O", 0.8719, 0.0448, 0.667], ["B", 0.3862, 0.8722, 0.9402], ["O", 0.7419, 0.5923, 0.6855], ["O", 0.358, 0.4663, 0.8266], ["B", 0.7447, 0.3666, 0.7171]]}, "definitions": "The barrier for holes is the channel's valence edge less the insulator's, and that for electrons is the insulator's conduction edge less the channel's. By our own rule, the glass's valence edge passes over one filled level for every 20 anions, which in oxides usually puts it 0.2 to 0.7 eV under the highest, and with nitrogen can put it further. Its conduction edge passes over up to as many empty levels that are spread over fewer than ten atoms.", "run_times": ["r²SCAN and HSE06 on the channel's crystal (4 atoms): 11 s on 16 vCPUs (Intel Xeon).", "melt, quench and vibrations of the glass with PET-MAD, 6 runs (130 atoms): 1,594 to 1,760 s each on 4 vCPUs (Intel Xeon).", "r²SCAN relaxation of the glass in the DFT code, 6 runs (130 atoms): 505 to 1,236 s each on 16 vCPUs (AMD EPYC, Intel Xeon).", "levels of the glass in the DFT code, once with HSE06 and twice with dielectric-dependent PBE0, 6 runs (130 atoms): 222 to 370 s each on 16 vCPUs (AMD EPYC, Intel Xeon).", "melt and quench of the insulator on the channel with PET-MAD, 10 runs (317 atoms): 855 to 2,147 s each on 16 vCPUs (AMD EPYC, Intel Xeon).", "r²SCAN relaxation of the stack in the DFT code, 10 runs (407 atoms): 371 to 999 s each on 16 vCPUs (AMD EPYC, Intel Xeon)."]}